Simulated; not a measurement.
{"formula": "CoRhIO6", "space_group": "P-31c", "property": "effective masses", "method": {"name": "r²SCAN without spin–orbit coupling or phonons, as the bare bands' conductivity masses, averaged over each edge's carriers at 300 K", "program": "The DFT code and BoltzTraP2 26.3.1", "known_error": "We have no test on magnets or on bands as narrow as its holes', whose masses depend strongly on the functional, and whose real carriers often hop as small polarons."}, "notes": ["A carrier's mass is the harmonic mean over directions.", "The distance to the next band is the least at one k-point, among the states within 0.1 eV of the edge.", "The moments are held in their order, which a real crystal may have lost at 300 K. Another order, even of nearly the same energy, can halve or double a heavy mass.", "Coordinates of k are in the reciprocal axes of the conventional cell.", "The remaining notes are on the crystal's structure and ground state.", "r²SCAN can choose the wrong magnetic order, or give one to a crystal that really has none."], "caution": "Some of these results are doubtful; see the notes after them.", "structure": {"cell": {"a": 5.1, "c": 8.803}, "sites": [["Co", "2b", 0, 0, 0], ["Rh", "2c", "1/3", "2/3", 0.25], ["I", "2d", "2/3", "1/3", 0.25], ["O", "12i", 0.0137, 0.3548, 0.6308]], "relaxed_in": "r²SCAN", "starting_structure": "a calculated one from the Alexandria database"}, "values": {"electron_mass_mₑ": 0.78, "electron_masses_by_direction_mₑ": {"in the ab plane": 0.87, "along c": 0.64}, "electron_density_of_states_mass_mₑ": 0.74, "effective_density_of_conduction_states_at_300_K_per_cm3": 1.6e+19, "conduction_bottom_at": "Γ", "distance_to_the_next_conduction_band_of_its_spin_eV": 0.54, "hole_mass_mₑ": 5.1, "hole_masses_by_direction_mₑ": {"in the ab plane": 5.5, "along c": 4.5}, "hole_density_of_states_mass_mₑ": 12, "effective_density_of_valence_states_at_300_K_per_cm3": 9.9e+20, "valence_top_at": "near k = (0.56, −0.25, 0.2)", "distance_to_the_next_valence_band_of_its_spin_eV": 0.01}, "ground_state": {"method": "r²SCAN", "program": "dft", "energy_above_hull_meV_per_atom": 109, "magnetic_order": "antiferromagnetic"}, "notes_on_the_results": {"notes": ["HSE06 puts the valence top near k = (0.53, −0.14, 0.25), so the holes' masses may differ from these.", "The gap of these bands, 1.12 eV, is well under HSE06's, 2.52, but HSE06 can overstate the gaps of such compounds, so either may be the nearer.", "The remaining notes are on the crystal's structure and ground state.", "Without a U, the gap in r²SCAN of a compound with moments on an open d shell can be several times too narrow."]}, "run_times": {"this_property": ["r²SCAN single point with band energies, 6 runs (18 atoms, 320 k-points, spin-polarised): from 8 s (bands at 1 k-point) to 81 s (bands at 320 k-points) on 16 vCPUs, summing to 3.7 min.", "BoltzTraP2, band interpolation and Boltzmann transport (18 atoms, 10 bands, 342 irreducible k-points): 9 s on 4 vCPUs (Intel Xeon).", "Together these used 60 vCPU-minutes."]}}